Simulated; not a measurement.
{"formula": "TiZn5", "space_group": "Immm", "property": "magnetic ordering temperature, exchange couplings and magnons", "method": {"name": "r²SCAN linear response, with a classical Monte Carlo", "program": "The DFT code and UppASD 6.0.2"}, "notes": ["The spins are turned slightly, with all the electrons free to relax, and the energy is mapped on E = −Σ J e·e over pairs of unit vectors, so a positive J favours parallel spins.", "The model leaves out anisotropy, which can hold a collinear order against a small gain.", "The Curie–Weiss temperature is much rougher than an ordering temperature, and can have the wrong sign where couplings compete.", "A coupling's neighbours are the number of such pairs that an atom of its first site has, on average.", "The remaining notes are on the crystal's structure and ground state.", "r²SCAN can give a metal moments that are too large, or that the real one lacks, and can choose the wrong order."], "caution": "Some of these results are doubtful; see the notes after them.", "structure": {"cell": {"a": 4.147, "b": 5.567, "c": 7.724}, "sites": [["Ti", "2a", 0, 0, 0], ["Zn", "2d", 0.5, 0, 0.5], ["Zn", "8l", 0, 0.2497, 0.3361]], "relaxed_in": "r²SCAN", "starting_structure": "a calculated one from the Alexandria database"}, "values": {"neel_temperature_K": null, "mean_field_temperature_K": null, "curie_weiss_temperature_K": 363, "model_keeps_the_order": false, "magnon_bandwidth_meV": null, "mean_spins_with_what_they_induce_μB": {"Ti": 1.34}, "chief_couplings": [{"pair": "Ti–Ti", "distance_Å": 4.15, "neighbours": 2, "spins": "opposed", "J_meV": -5.3}, {"pair": "Ti–Ti", "distance_Å": 5.19, "neighbours": 4, "spins": "parallel", "J_meV": 10.0}, {"pair": "Ti–Ti", "distance_Å": 5.19, "neighbours": 4, "spins": "opposed", "J_meV": 1.6}, {"pair": "Ti–Ti", "distance_Å": 5.57, "neighbours": 2, "spins": "opposed", "J_meV": 13.9}, {"pair": "Ti–Ti", "distance_Å": 6.94, "neighbours": 4, "spins": "parallel", "J_meV": 3.2}, {"pair": "Ti–Ti", "distance_Å": 7.83, "neighbours": 8, "spins": "half opposed", "J_meV": 1.9}, {"pair": "Ti–Ti", "distance_Å": 8.77, "neighbours": 4, "spins": "opposed", "J_meV": -3.8}, {"pair": "Ti–Ti", "distance_Å": 11.13, "neighbours": 2, "spins": "parallel", "J_meV": 3.6}]}, "ground_state": {"method": "r²SCAN", "program": "dft", "energy_above_hull_meV_per_atom": 61, "magnetic_order": "antiferromagnetic", "kind_of_order_is_decided_in_this_method": false}, "notes_on_the_results": {"notes": ["With all its spins parallel, the crystal lies 0.42 meV per spin above this order in r²SCAN, which is far more than in the model. So its spins don't follow the model, and none of these values can be relied on.", "In this calculation it is a metal.", "All of one atom's couplings add up to: Ti +53.0 meV. In such a sum each counts as positive where it favours this order. The model fades them out between 12 and 24 Å, and each sum is of the faded ones, though the chief couplings are given whole. Pairs that the crystal's symmetry relates have different couplings in this order, which no Heisenberg model on a rigid lattice would give. The couplings are therefore averaged, and then add up to: Ti +20.8 meV. In the model, parallel spins lie 37 meV per spin below this order, with the structure held.", "Cooled in UppASD, the model ends in another collinear order, 37 meV per spin below this order. That gain is 77.9% of the cooled state's energy. In that state the Ti–Ti pairs at 5.19 Å that are opposed in this order have a mean cosine of +1.00, and the Ti–Ti pairs at 5.57 Å that are opposed in this order have a mean cosine of +1.00. That is for the averaged couplings. With those that were calculated, a small turn lowers this order's energy markedly, so a canted state or another order may lie lower.", "In a classical Monte Carlo (UppASD) the cooled state orders at 285 K, against 363 K in mean field. Since that state isn't the collinear order that was calculated, neither of its temperatures is given as a value. Couplings from small turns may not hold so far from the calculated order, so they suggest only that turning some spins would lower it.", "The response is on a k-mesh of 600 points, with a smearing of 0.1 eV.", "A metal's distant couplings converge slowly. In our test on 142 metals of up to 16 atoms, by the force theorem, a k-mesh 1.5 times as fine, with the couplings faded out by 36 Å, changed the mean-field temperature by a median 1%. It changed those stiffnesses and magnon speeds that we would give as values by a median 3%, and one in ten by over 14%, and it reversed the order's stability against small turns in 9 of the metals.", "The remaining notes are on the crystal's structure and ground state.", "Another structure of this formula, one from Alexandria in space group Cmmm, lies 44 meV per atom below the crystal.", "The magnetic order is undecided, since the lowest states are too close to rank with confidence."]}, "run_times": {"this_property": ["r²SCAN single point (12 atoms, 96 k-points, spin-polarised, light settings): 12 s on 4 vCPUs (Intel Xeon).", "r²SCAN single point with exchange couplings (12 atoms, 600 k-points, spin-polarised): 17 min on 16 vCPUs (Intel Xeon).", "UppASD, classical Heisenberg Monte Carlo temperature scan with the model's ground state (2 spins and 664 couplings per cell, supercells of some thousands of spins): 5.1 min on 2 vCPUs (Intel Xeon).", "Together these used 4.6 vCPU-hours."]}}